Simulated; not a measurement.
{"formula": "Rb(H2SeO3)(HSeO3)", "space_group": "P2_12_12_1", "property": "phonon spectrum", "method": {"name": "harmonic phonons by finite displacements in r²SCAN", "program": "Our DFT code for the forces and phonopy 4.13 for the interpolation, with our own scripts for the force constants and sums", "known_error": "In our tests of r²SCAN, 11 of 136 crystals with a measured structure had an imaginary mode, and in 7 crystals whose lowest mode was at 20i to 73i cm⁻¹, VASP's lay within 9 cm⁻¹ of it."}, "notes": ["The force constants are from frozen waves at 8 distinct wavevectors, on a superlattice that is at least 11 Å across.", "The LO–TO splitting is from Born charges and ε∞ found by perturbation theory in our DFT code with r²SCAN.", "The optical frequencies at Γ are without the shift of the longitudinal modes.", "The zone's boundary is listed only where a wave doubles the cell.", "The dispersion's lines are in the reciprocal axes of the conventional cell, and run from Γ up to the wave that doubles the primitive cell. A point with * is interpolated, which is least sure for the lowest branches, and can make a real mode imaginary. At ζ = 0 the longitudinal modes have their shift for that direction. Only the lowest and the highest modes are listed, and … stands for the rest.", "A negative frequency is an imaginary one.", "Wavevectors q are in the reciprocal axes of the conventional cell.", "The remaining notes are on the crystal's structure and ground state.", "The gap in r²SCAN is typically 20 to 30% too narrow, by our tests."], "caution": "Some of these results are doubtful; see the notes after them.", "structure": {"cell": {"a": 5.941, "b": 6.268, "c": 17.84}, "sites": [["Rb", "4a", 0.016, 0.0224, 0.3341], ["H", "4a", 0.0269, 0.2485, 0.7174], ["H", "4a", 0.1502, 0.0416, 0.1375], ["H", "4a", 0.2275, 0.7041, 0.5158], ["Se", "4a", 0.0215, 0.9171, 0.9945], ["Se", "4a", 0.0378, 0.4476, 0.8557], ["O", "4a", 0.0276, 0.4461, 0.4129], ["O", "4a", 0.055, 0.72, 0.8311], ["O", "4a", 0.1742, 0.3234, 0.7879], ["O", "4a", 0.2053, 0.5654, 0.5444], ["O", "4a", 0.2389, 0.9025, 0.6773], ["O", "4a", 0.2437, 0.0721, 0.9769]], "relaxed_in": "r²SCAN", "starting_structure": "a measured one from the Crystallography Open Database"}, "values": {"has_imaginary_modes": true, "most_imaginary_frequency_cm-1": -25, "most_imaginary_at": "q = (0, 1/2, 0)", "highest_frequency_cm-1": 2994, "optical_frequencies_at_gamma_cm-1": [29, 33, 35, 38, 47, 50, 51, 52, 57, 57, 61, 63, 65, 66, 69, 70, 72, 73, 74, 75, 79, 80, 82, 83, 85, 87, 90, 90, 91, 96, 96, 97, 102, 108, 109, 110, 111, 111, 121, 124, 125, 142, 143, 144, 155, 175, 182, 189, 196, 207, 214, 227, 229, 240, 261, 261, 263, 307, 307, 307, 308, 311, 313, 319, 320, 347, 352, 356, 373, 374, 377, 379, 387, 397, 402, 413, 413, 415, 418, 438, 438, 633, 633, 642, 645, 647, 647, 655, 656, 671, 672, 673, 673, 763, 765, 766, 800, 818, 819, 828, 828, 835, 838, 847, 854, 856, 856, 875, 875, 890, 906, 907, 910, 968, 969, 970, 971, 1223, 1224, 1253, 1255, 1269, 1269, 1304, 1304, 1369, 1369, 1369, 1370, 2495, 2527, 2531, 2535, 2709, 2709, 2790, 2795, 2852, 2852, 2944, 2991], "highest_longitudinal_frequency_at_gamma_cm-1": 2994, "frequencies_at_zone_boundary_cm-1": {"q = (0, 1/2, 0)": [-25, -25, 38, 38, 41, 41, 48, 48, 50, 50, 55, 55, 57, 57, 64, 64, 66, 66, 68, 68, 70, 70, 74, 74, 76, 76, 81, 81, 84, 84, 90, 90, 94, 94, 103, 103, 105, 105, 113, 113, 116, 116, 122, 122, 132, 132, 153, 153, 189, 189, 203, 203, 207, 207, 228, 228, 238, 238, 278, 278, 304, 304, 310, 310, 315, 315, 317, 317, 354, 354, 364, 364, 374, 374, 381, 381, 407, 407, 414, 414, 420, 420, 438, 438, 636, 636, 637, 637, 656, 656, 658, 658, 677, 677, 681, 681, 760, 760, 769, 769, 818, 818, 836, 836, 844, 844, 847, 847, 856, 856, 881, 881, 886, 886, 909, 909, 975, 975, 976, 976, 1242, 1242, 1243, 1243, 1270, 1270, 1304, 1304, 1369, 1369, 1370, 1370, 2505, 2505, 2510, 2510, 2705, 2705, 2859, 2859, 2906, 2906, 2912, 2912], "q = (0, 1/2, 1/2)": [-25, -25, 40, 40, 40, 40, 48, 48, 49, 49, 55, 55, 60, 60, 62, 62, 65, 65, 65, 65, 72, 72, 76, 76, 78, 78, 80, 80, 85, 85, 87, 87, 98, 98, 99, 99, 107, 107, 112, 112, 116, 116, 121, 121, 133, 133, 152, 152, 193, 193, 196, 196, 210, 210, 233, 233, 234, 234, 278, 278, 304, 304, 310, 310, 316, 316, 316, 316, 354, 354, 363, 363, 376, 376, 380, 380, 408, 408, 413, 413, 420, 420, 438, 438, 636, 636, 637, 637, 656, 656, 658, 658, 678, 678, 679, 679, 762, 762, 768, 768, 819, 819, 836, 836, 844, 844, 847, 847, 856, 856, 881, 881, 886, 886, 909, 909, 975, 975, 975, 975, 1242, 1242, 1243, 1243, 1270, 1270, 1303, 1303, 1369, 1369, 1370, 1370, 2506, 2506, 2509, 2509, 2705, 2705, 2859, 2859, 2907, 2907, 2912, 2912], "q = (0, 0, 1/2)": [17, 17, 19, 19, 29, 29, 43, 43, 49, 49, 55, 55, 57, 57, 65, 65, 68, 68, 72, 72, 74, 74, 80, 80, 82, 82, 84, 84, 90, 90, 92, 92, 95, 95, 100, 100, 108, 108, 110, 110, 115, 115, 127, 127, 144, 144, 150, 150, 179, 179, 192, 192, 212, 212, 228, 228, 254, 254, 270, 270, 306, 306, 309, 309, 312, 312, 320, 320, 348, 348, 363, 363, 378, 378, 383, 383, 403, 403, 413, 413, 417, 417, 438, 438, 633, 633, 646, 646, 647, 647, 657, 657, 671, 671, 673, 673, 766, 766, 799, 799, 818, 818, 828, 828, 838, 838, 854, 854, 856, 856, 875, 875, 904, 904, 909, 909, 968, 968, 971, 971, 1223, 1223, 1255, 1255, 1269, 1269, 1304, 1304, 1369, 1369, 1370, 1370, 2529, 2529, 2537, 2537, 2709, 2709, 2795, 2795, 2852, 2852, 2991, 2991], "q = (1/2, 1/2, 0)": [39, 39, 40, 40, 47, 47, 49, 49, 54, 54, 54, 54, 62, 62, 62, 62, 66, 66, 67, 67, 75, 75, 76, 76, 83, 83, 84, 84, 93, 93, 94, 94, 97, 97, 97, 97, 109, 109, 112, 112, 120, 120, 122, 122, 136, 136, 145, 145, 187, 187, 202, 202, 227, 227, 240, 240, 247, 247, 248, 248, 303, 303, 305, 305, 317, 317, 319, 319, 354, 354, 356, 356, 380, 380, 383, 383, 407, 407, 413, 413, 432, 432, 437, 437, 635, 635, 635, 635, 657, 657, 658, 658, 675, 675, 678, 678, 763, 763, 765, 765, 828, 828, 829, 829, 840, 840, 840, 840, 878, 878, 881, 881, 890, 890, 893, 893, 974, 974, 974, 974, 1240, 1240, 1240, 1240, 1289, 1289, 1289, 1289, 1369, 1369, 1369, 1369, 2523, 2523, 2525, 2525, 2768, 2768, 2769, 2769, 2901, 2901, 2902, 2902], "q = (1/2, 1/2, 1/2)": [40, 40, 40, 40, 48, 48, 48, 48, 54, 54, 54, 54, 62, 62, 62, 62, 67, 67, 67, 67, 76, 76, 76, 76, 84, 84, 84, 84, 94, 94, 94, 94, 96, 96, 96, 96, 111, 111, 111, 111, 121, 121, 121, 121, 140, 140, 140, 140, 194, 194, 194, 194, 234, 234, 234, 234, 248, 248, 248, 248, 304, 304, 304, 304, 318, 318, 318, 318, 355, 355, 355, 355, 382, 382, 382, 382, 410, 410, 410, 410, 435, 435, 435, 435, 635, 635, 635, 635, 658, 658, 658, 658, 676, 676, 676, 676, 764, 764, 764, 764, 829, 829, 829, 829, 840, 840, 840, 840, 879, 879, 879, 879, 892, 892, 892, 892, 974, 974, 974, 974, 1240, 1240, 1240, 1240, 1289, 1289, 1289, 1289, 1369, 1369, 1369, 1369, 2524, 2524, 2524, 2524, 2768, 2768, 2768, 2768, 2901, 2901, 2901, 2901], "q = (1/2, 0, 1/2)": [40, 40, 46, 46, 50, 50, 51, 51, 60, 60, 60, 60, 64, 64, 67, 67, 73, 73, 79, 79, 80, 80, 82, 82, 82, 82, 83, 83, 90, 90, 90, 90, 92, 92, 95, 95, 107, 107, 116, 116, 118, 118, 121, 121, 134, 134, 151, 151, 184, 184, 199, 199, 219, 219, 235, 235, 248, 248, 249, 249, 305, 305, 308, 308, 310, 310, 321, 321, 346, 346, 367, 367, 375, 375, 394, 394, 414, 414, 417, 417, 429, 429, 430, 430, 635, 635, 637, 637, 656, 656, 664, 664, 670, 670, 673, 673, 766, 766, 768, 768, 826, 826, 830, 830, 832, 832, 847, 847, 873, 873, 883, 883, 886, 886, 910, 910, 969, 969, 971, 971, 1223, 1223, 1251, 1251, 1288, 1288, 1288, 1288, 1369, 1369, 1371, 1371, 2515, 2515, 2552, 2552, 2761, 2761, 2767, 2767, 2852, 2852, 2946, 2946], "q = (1/2, 0, 0)": [42, 42, 43, 43, 50, 50, 52, 52, 58, 58, 62, 62, 65, 65, 66, 66, 74, 74, 78, 78, 80, 80, 82, 82, 83, 83, 84, 84, 88, 88, 90, 90, 93, 93, 95, 95, 106, 106, 116, 116, 119, 119, 121, 121, 134, 134, 151, 151, 184, 184, 199, 199, 218, 218, 235, 235, 246, 246, 251, 251, 304, 304, 309, 309, 311, 311, 321, 321, 346, 346, 368, 368, 375, 375, 394, 394, 413, 413, 418, 418, 427, 427, 432, 432, 635, 635, 637, 637, 656, 656, 663, 663, 670, 670, 674, 674, 765, 765, 768, 768, 826, 826, 830, 830, 832, 832, 847, 847, 874, 874, 883, 883, 886, 886, 910, 910, 968, 968, 971, 971, 1223, 1223, 1251, 1251, 1288, 1288, 1288, 1288, 1369, 1369, 1371, 1371, 2515, 2515, 2552, 2552, 2761, 2761, 2767, 2767, 2852, 2852, 2946, 2946]}, "dispersion_cm-1": {"(ζ, 0, 0)": {"ζ = 0": [0, 0, 0, 29, 33, 35, 38, 47, 51, 52, 52, 57, 57, 61, 63, 65, 66, "…", 2795, 2852, 2852, 2944, 2994], "ζ = 1/12*": [-10, 14, 15, 30, 30, 36, 39, 49, 49, 53, 54, 57, 57, 61, 64, 66, "…", 2794, 2852, 2852, 2943, 2990], "ζ = 1/4*": [14, 27, 31, 33, 37, 43, 45, 50, 53, 56, 57, 59, 62, 64, 67, "…", 2786, 2852, 2852, 2943, 2968], "ζ = 1/2": [42, 42, 43, 43, 50, 50, 52, 52, 58, 58, 62, 62, 65, 65, 66, 66, 74, 74, 78, 78, 79, 79, 82, 82, 83, 83, 84, 84, 88, 88, "…", 2552, 2552, 2761, 2761, 2767, 2767, 2852, 2852, 2946, 2946]}, "(0, ζ, 0)": {"ζ = 0": [0, 0, 0, 29, 33, 35, 38, 47, 50, 51, 53, 57, 59, 61, 63, 65, 66, "…", 2824, 2852, 2906, 2944, 2991], "ζ = 1/4*": [16, 22, 26, 30, 37, 37, 40, 41, 48, 52, 56, 57, 58, 61, 61, 63, "…", 2840, 2873, 2906, 2931, 2958], "ζ = 1/2": [-25, -25, 38, 38, 41, 41, 48, 48, 50, 50, 55, 55, 57, 57, 64, 64, 66, 66, 68, 68, 70, 70, 74, 74, 76, 76, 81, 81, 84, 84, "…", 2510, 2510, 2705, 2705, 2859, 2859, 2907, 2907, 2912, 2912]}, "(0, 0, ζ)": {"ζ = 0": [0, 0, 0, 29, 33, 35, 39, 47, 50, 51, 52, 57, 57, 61, 64, 65, 66, "…", 2795, 2795, 2852, 2852, 2991, 2991], "ζ = 1/4*": [9, 9, 15, 24, 27, 38, 41, 44, 48, 53, 54, 54, 56, 61, 64, "…", 2795, 2795, 2852, 2852, 2991, 2991], "ζ = 1/2": [17, 17, 19, 19, 29, 29, 43, 43, 49, 49, 55, 55, 57, 57, 65, 65, 67, 67, 72, 72, 74, 74, 80, 80, 82, 82, 84, 84, 90, 90, "…", 2537, 2537, 2709, 2709, 2795, 2795, 2852, 2852, 2991, 2991]}}, "density_of_states": {"bin_width_cm-1": 200, "percent_of_modes": [36, 17, 6, 11, 14, 0, 8, 0, 0, 0, 0, 0, 3, 2, 4], "percent_imaginary": 0.1}, "mean_frequency_cm-1": null, "zero_point_energy_meV_per_atom": null, "vibrational_entropy_J_per_K_mol_atoms": null, "isochoric_heat_capacity_J_per_K_mol_atoms": null}, "ground_state": {"method": "r²SCAN", "program": "our DFT code", "energy_above_hull_meV_per_atom": 0, "magnetic_order": "none"}, "notes_on_the_results": {"notes": ["There are imaginary modes at 2 of the 8 wavevectors that were calculated. The lowest calculated mode is 25i cm⁻¹ at q = (0, 1/2, 0). It has 70% of its kinetic energy on O and 26% on Se. So the crystal would distort at 0 K, unless zero-point motion prevents it. Heat can make such a structure stable, which harmonic phonons can't show.", "The sums over the modes don't count as values, since they need every mode to be real. With every imaginary mode, which is 0.1% of all, taken as a real one of the same size, the sums over the zone give a mean frequency of 642 cm⁻¹, a zero-point energy of 119.3 meV per atom, and at 298 K an entropy of 22.0 and a heat capacity of 15.6 J/(K·mol of atoms). The lowest gap in the spectrum runs from 163 to 175 cm⁻¹.", "The remaining notes are on the crystal's structure and ground state.", "Learned potentials relaxed some other structures of this formula and put them higher, and DFT didn't calculate them, so one may still be lower."]}, "run_times": {"this_property": ["Our DFT code, r²SCAN single point, 326 runs: from 18 s (48 atoms, 32 k-points) to 3.0 min (96 atoms, 16 k-points) on 16 vCPUs (Intel Xeon), summing to 5.7 h.", "Our DFT code, r²SCAN DFPT permittivity and Born charges with their ground state (48 atoms, 18 k-points, further k-points of its own for the field's response): 78 s on 16 vCPUs (Intel Xeon).", "phonopy, phonon spectrum and thermal properties from given force constants (48 atoms): 10 s on 4 vCPUs (AMD EPYC).", "phonopy, phonon density of states from given force constants (48 atoms): 4 s on 4 vCPUs (AMD EPYC).", "phonopy, phonon dispersion from given force constants (48 atoms): 2 s on 4 vCPUs (AMD EPYC).", "Together these used 92 vCPU-hours."]}}